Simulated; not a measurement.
{"formula": "HfZr3Ru4", "space_group": "R-3m", "property": "surface energy and work function", "of": {"face": "(1 0 -1 1)", "terminations": ["Zr, with Ru at 0.49 Å, Zr at 0.98 Å, Ru at 1.47 Å and Hf at 1.96 Å beneath it as cut", "Ru, with Zr at 0.49 Å, Ru at 0.98 Å and Hf at 1.47 Å beneath it as cut"]}, "method": {"name": "r²SCAN on a slab", "program": "dft", "known_error": "In our r²SCAN tests, work functions were 0.2 eV too low on average and up to 0.7 (37 faces of 16 crystals), and five elements' mean surface energies within 21% of measurement; compounds' are untested."}, "notes": ["The surface stress is rough: in our test on one face of a metal, it went from 0.8 to 1.9 N/m with the mesh and the thickness.", "The slab's two sides differ, so its energy and stress are their means, and any pair of numbers is in the order of the terminations.", "The slab is bare and stoichiometric. A learned potential (PET-OMat) chose its cut and starting positions, from which r²SCAN relaxed it, with its middle held. A reconstruction may have been missed, and no other thickness was tried.", "The values leave out spin–orbit coupling."], "structure": {"cell": {"a": 4.599, "c": 22.531}, "sites": [["Hf", "3a", 0, 0, 0], ["Zr", "3b", 0, 0, 0.5], ["Zr", "6c", 0, 0, 0.2505], ["Ru", "6c", 0, 0, 0.1246], ["Ru", "6c", 0, 0, 0.3746]], "relaxed_in": "r²SCAN", "starting_structure": "a guess, made by putting other elements into another crystal's structure, and relaxing or resizing it with learned potentials", "slab": {"atoms": 24, "thickness_A": 11.8, "surface_cell": {"a": 4.6, "b": 7.97, "gamma": 106.8}}}, "values": {"mean_surface_energy_J_per_m2": 2.64, "work_function_eV": [3.25, 3.51], "mean_tensile_surface_stress_averaged_over_directions_N_per_m": 2.0, "outer_atoms_move_out_from_slab_middle_A": [{"Zr": -0.13}, {"Ru": -0.29}]}, "ground_state": {"method": "r²SCAN", "program": "dft", "energy_above_hull_meV_per_atom": 0, "magnetic_order": "none"}, "notes_on_the_results": {"notes": ["The cut breaks 28.5 Zr–Ru (2.82 Å), 14.3 Ru–Ru (3.24 to 3.26 Å), 8.6 Zr–Zr (3.26 Å), 5.7 Hf–Ru (2.81 Å) and 5.7 Hf–Zr (3.25 Å) bonds per nm², for the two new faces together.", "Another cut of this face gives 2.63 J/m².", "Another cut of this face gives 2.64 J/m²."]}, "run_times": {"this_property": ["The learned potential PET-OMat, first guess at the structure, which DFT may not use (8 atoms): 8 s on 4 vCPUs (AMD EPYC).", "The learned potential PET-OMat, screening and relaxations of candidate slabs, 3 runs (at most 112 atoms): from 30 s (1 face) to 2.4 min (15 faces) on 16 vCPUs (AMD EPYC), summing to 3.5 min.", "r²SCAN relaxation in a fixed cell, 7 runs (cell with vacuum): from 32 s (16 atoms, 64 k-points, 5 steps) to 4.0 min (48 atoms, 20 k-points, 5 steps) on 16 vCPUs, summing to 11 min.", "r²SCAN single point, 8 runs: from 68 s (40 atoms, 49 k-points, cell with vacuum) to 2.4 min (48 atoms, 42 k-points, cell with vacuum) on 16 vCPUs, summing to 14 min.", "r²SCAN single point, 4 runs: from 97 s (16 atoms, 144 k-points, cell with vacuum) to 3.5 min (8 atoms, 1,421 k-points) on 4 vCPUs (Intel Xeon), summing to 11 min.", "Together these used 8.4 vCPU-hours.", "These runs were for 7 cuts of its faces together."]}}